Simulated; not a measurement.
{"formula": "Gd2Co17", "space_group": "R-3m", "property": "magnetic moments under pressure", "method": {"name": "r²SCAN, from cells of slightly less and more volume with the shape and atoms relaxed, at 0 K", "program": "dft", "known_error": "In our tests of r²SCAN on three strongly magnetic metals, the net moment's fall with pressure was within 12% of the measured one in two of them, but three times too small in YFe₂, and in 29 crystals whose d ln m/d ln V was 1 or more, another meta-GGA found no magnetic order in half, and typically differed by a factor of two in the rest."}, "notes": ["The remaining notes are on the crystal's structure and ground state.", "r²SCAN can give a metal moments that are too large, or that the real one lacks, and can choose the wrong order."], "values": {"log_moment_slope_with_log_volume": 0.46, "hydrostatic_bulk_modulus_GPa": 156}, "structure": {"cell": {"a": 8.29, "c": 12.095}, "sites": [["Gd", "6c", 0, 0, 0.3441], ["Co", "6c", 0, 0, 0.0944], ["Co", "9d", 0.5, 0, 0.5], ["Co", "18f", 0.2895, 0, 0], ["Co", "18h", 0.165, 0.835, 0.1773]], "relaxed_in": "r²SCAN", "starting_structure": "a measured one from the Crystallography Open Database"}, "ground_state": {"method": "r²SCAN", "program": "dft", "energy_above_hull_meV_per_atom": 0, "magnetic_order": "ferrimagnetic"}, "notes_on_the_results": {"notes": ["With 2% less and more volume (steps of 0.02 in ln V), and the shape and atoms relaxed, in the same magnetic order, the pressure changes by +3.31 and −2.95 GPa, which is a bulk modulus of 156 GPa. Each 1% of volume changes a by 0.33% and c by 0.34%.", "The integral of the spin density's size, which is 2.67 μB per atom, changes by −0.93% when squeezed and by +0.89% when stretched, so d ln m/d ln V is 0.46. The net moment changes by −0.350 and +0.339 μB per formula unit."]}, "run_times": {"this_property": ["r²SCAN relaxation in a fixed cell, 5 runs (19 atoms, 400 k-points, spin-polarised): from 45 s (1 step) to 2.8 min (5 steps) on 16 vCPUs (Intel Xeon), summing to 7.6 min."]}}